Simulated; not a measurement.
{"formula": "CeCoSb2", "space_group": "P4/nmm", "property": "plasma frequency and Fermi velocity", "method": {"name": "r²SCAN", "program": "The DFT code and BoltzTraP2 26.3.1", "known_error": "In our tests on 28 metals, its plasma frequencies missed the measured ones by 13% in the median and were mostly too high, most of all in the magnets Fe and FeSn, at 1.7 and 2.6 times the measured."}, "notes": ["BoltzTraP2 interpolated the bands from 12989 irreducible k-points. The sums over the Fermi surface are at 300 K, without spin–orbit coupling. The plasma frequency is Drude's, unscreened. All electrons are taken to have one mean free path λ, which isn't calculated. Correlations that make electrons heavier are left out.", "These are the figures of the magnetic order that is given, and can change much with that order.", "Where Ce's 4f states lie at the Fermi level, their correlation can make the real velocity and plasma frequency far lower.", "The remaining notes are on the crystal's structure and ground state.", "r²SCAN leaves the 4f electron of trivalent Ce at the Fermi level, which can make an insulator a metal. A partly filled 4f shell has several states in r²SCAN, and a calculation can end in one that is up to 0.1 eV per atom above the lowest. r²SCAN puts the magnetic metals Cr, Fe and Co too low in energy beside many of their compounds, so one that has been made can seem unstable, most of all where that element is among its competing phases.", "r²SCAN can give a metal moments that are too large, or that the real one lacks, and can choose the wrong order."], "caution": "The crystal's structure or ground state is in some doubt; see the notes after the results.", "values": {"plasma_frequency_eV": 3.5, "rms_fermi_velocity_1e5_m_per_s": 3.0, "resistivity_times_mean_free_path_1e-16_ohm_m2": 18.7, "lowest_plasma_frequency_eV": 1.46, "highest_plasma_frequency_eV": 4.16, "resistivity_times_mean_free_path_along_best_axis_1e-16_ohm_m2": 13.6, "resistivity_times_mean_free_path_along_worst_axis_1e-16_ohm_m2": 74.7, "spin_polarisation_of_current_percent": 48}, "structure": {"origin_choice": 2, "cell": {"a": 4.391, "c": 9.708}, "sites": [["Ce", "2c", 0.25, 0.25, 0.2362], ["Co", "2a", 0.75, 0.25, 0], ["Sb", "2b", 0.75, 0.25, 0.5], ["Sb", "2c", 0.25, 0.25, 0.8653]], "relaxed_in": "r²SCAN", "starting_structure": "a calculated one from the Materials Project"}, "ground_state": {"method": "r²SCAN", "program": "dft", "energy_above_hull_meV_per_atom": 65, "magnetic_order": "ferrimagnetic", "kind_of_order_is_decided_in_this_method": false}, "notes_on_the_results": {"notes": ["The plasma frequency is 4.16 eV in the ab plane and 1.46 along c, with a root mean square of 3.50.", "The resistivity times λ is 13.6 × 10⁻¹⁶ Ω m² in the ab plane and 74.7 along c, with a harmonic mean of 18.7.", "The mean plasma frequency is 3.00 eV for the majority spin and 1.79 eV for the minority spin, which add in squares. In these sums the two spins have 0.21 and 1.00 states per eV and atom, with root-mean-square velocities of 6.14 and 1.69 × 10⁵ m/s. With one relaxation time, the current's spin polarisation is 48%, in favour of the majority spin.", "The remaining notes are on the crystal's structure and ground state.", "The magnetic order is undecided, since the lowest states are too close to rank with confidence."]}, "run_times": {"this_property": ["r²SCAN single point with band energies, 35 runs (8 atoms, 512 k-points, spin-polarised): from 45 s (bands at 50 k-points) to 2.3 min (bands at 812 k-points) on 16 vCPUs (AMD EPYC), summing to 52 min.", "BoltzTraP2, band interpolation and Boltzmann transport, 5 runs (8 atoms, 13 bands): from 9 s (50 irreducible k-points) to 44 s (1,771 irreducible k-points) on 4 vCPUs (AMD EPYC), summing to 90 s.", "BoltzTraP2, band interpolation and Boltzmann transport, 2 runs (8 atoms, 13 bands): 2.1 min (4,807 irreducible k-points) and 13 min (12,989 irreducible k-points) on 32 vCPUs (Intel Xeon).", "Together these used 22 vCPU-hours."]}}